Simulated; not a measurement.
{"material": "amorphous SiO₂/largely crystalline HfO₂ with an oxide layer of 50% Al and 50% Tm", "family": "dipole layers between amorphous silica and largely crystalline hafnia", "design": {"dopant": "Tm", "codopant": "Al", "share": 50}, "added_cations_1e14_per_cm2": {"Al": 3.63, "Tm": 3.63}, "method": "Learned potentials made this structure. NEP89 quenched the two films, and PET-MAD relaxed them, and then, with every mass set to 25 u, melted the middle of the stack at 5000 K, held it at 3200 K for 4.5 ps, cooled it to 1400 K in 9 ps and then to 100 K, and relaxed it. r²SCAN in our DFT code at 500 eV (PAW, Γ point, dipole correction) then relaxed it for up to 12 steps, towards 0.12 eV/Å. Atoms tagged 0 stayed where the potentials put them, and those tagged 2 moved as one body. The undoped stacks' and crystalline oxides' values were calculated beforehand in our DFT code, with the same PAW files. A threshold shift is the vacuum step of a blank, which is the same stack with a layer of HfO₂, less this stack's. The learned potential is poor for open 4f shells, so it melted Lu in place of Tm, and only the DFT relaxation tells the two apart. There Tm is trivalent, with its 4f electrons held in the core, so their levels are left out of the gap.", "check_against_measurements": "This method missed its check: for six elements, differences between mean shifts were 0.32 V off, where 0.25 was allowed and predicting no change gives 0.44. That supports a large change's direction, and not its size. The other quantities are unchecked. Measured with Al alone, in other stacks: +40 mV for each 10¹⁴/cm² (Suarez-Segovia et al., IEEE Electron Device Letters), and +0.12 V for 0.56 nm of its oxide (Zheng et al., IEEE Transactions on Electron Devices, 2022). No measured shift was compared for Tm.", "limits": "There is no silicon channel, gate metal or fixed charge, and the layer was put at the interface by hand. The potentials have no explicit long-range electrostatics. PET-MAD's energies favour large dipoles more than r²SCAN's do, so it probably exaggerates differences between layers. The slab's free faces can set its gap. The melt's height is fixed by an assumed volume for each oxide, which the added thickness mostly repeats.", "note": "This is one small glass. Its step scatters from glass to glass by 0.6 to 1.2 V, depending on the layer, so only the mean of many is a prediction. A state's shares are as our DFT code divides it among the atoms, and another division would give other shares.", "caution": "Some of these results are doubtful; see the notes after them.", "zero_of_the_shifts": "The blank only adds HfO₂ to HfO₂, which should shift nothing, yet its vacuum step lies 0.26 ± 0.05 V from that of the stack with no layer, for an unknown cause. So the zero of these shifts is unsure by about that much, and those from the blank were mostly more negative than the measured ones. This layer's mean shift is negative from the blank and positive from the stack with no layer, so the calculation doesn't show which way it moves a threshold.", "threshold_shift_of_all_cells_V": {"mean": -0.088, "standard_error": 0.086, "cells": 127, "mean_from_the_stack_with_no_layer": 0.173}, "r2SCAN": {"vacuum_step_hafnia_less_silica_eV": -1.042, "slab_gap_eV": 4.247, "highest_filled_state_shares": {"O": 0.93, "Si": 0.0, "Hf": 0.05, "Al": 0.0, "Tm": 0.02}, "lowest_empty_state_shares": {"O": 0.56, "Si": 0.07, "Hf": 0.27, "Al": 0.04, "Tm": 0.06}, "threshold_shift_V": -1.344, "largest_force_left_eV_per_angstrom": 0.106, "dopants": {"Al": {"effective_coordination_number": 3.89, "oxygen_bond_angstrom": 1.779, "share_of_its_oxygens_on_Si": 0.46, "share_of_its_oxygens_on_Hf": 0.46}, "Tm": {"effective_coordination_number": 4.97, "oxygen_bond_angstrom": 2.22, "share_of_its_oxygens_on_Si": 0.39, "share_of_its_oxygens_on_Hf": 0.74}}, "Si_O_Si_bridges": 38, "oxygens_on_one_Si": 20, "O_O_bonds": 0}, "structure_from_the_learned_potentials": {"cell_angstrom": [10.5, 10.5, 29.0], "elements": "O Si Si Si O O O Si O O O Si Si O Si O Si Si Si O Si O O Si O O O Si Si O O O O O Si O O Si O O Si O O O O Si O O Si O O O O Si O Si O O O Si Si O O Si O O O O O O O O Hf O O Hf O O O O Hf O O Hf Hf O Hf O O O Hf O Hf O O O O O Hf O Hf O O O Hf O O Hf O O Hf Hf O O Hf O O O O Hf Hf O O O O Hf O Hf O O Hf O O O Hf O O O Hf O Hf O O Hf O O O O Al Al O O O O Al Tm O O Al Tm O Tm O Tm", "tags": "11100011111001000110111001011001110001011000001100101011000001110010000121212211121221122211111221212111221211112122221122111122221211222222112111111111111111111111", "positions_angstrom": [[4.381, 9.364, 11.374], [4.13, 4.122, 11.469], [6.704, 7.014, 9.236], [1.159, 3.825, 6.078], [6.919, 7.622, 6.094], [6.469, 1.469, 6.315], [9.959, 4.449, 10.098], [8.376, 4.572, 10.553], [2.149, 10.001, 17.582], [7.572, 0.746, 11.208], [6.099, 7.726, 10.566], [8.874, 3.632, 6.404], [10.361, 4.846, 8.579], [7.185, 7.054, 17.893], [3.841, 4.795, 5.882], [1.033, 4.197, 7.665], [7.846, 0.888, 6.993], [7.19, 1.618, 9.825], [3.206, 9.175, 10.178], [4.77, 3.497, 5.483], [2.599, 8.78, 14.095], [10.084, 0.819, 10.422], [1.666, 8.7, 20.154], [8.081, 8.376, 6.978], [1.217, 0.791, 8.315], [8.434, 5.078, 12.164], [1.856, 8.238, 7.496], [2.562, 8.576, 17.002], [0.615, 10.432, 9.538], [8.982, 2.022, 6.697], [10.392, 9.069, 8.948], [7.576, 5.745, 9.747], [5.754, 6.901, 13.011], [5.707, 4.391, 11.709], [2.26, 1.358, 7.212], [3.602, 4.779, 7.481], [3.718, 9.927, 8.706], [8.6, 1.902, 14.332], [2.317, 4.683, 5.29], [7.809, 3.099, 10.139], [4.067, 2.754, 13.926], [7.567, 8.204, 8.537], [1.594, 2.268, 6.064], [10.159, 4.002, 5.452], [4.715, 6.122, 5.56], [6.066, 3.047, 6.366], [1.941, 7.334, 17.92], [5.599, 1.589, 9.994], [0.318, 7.854, 7.971], [0.245, 6.421, 8.745], [3.066, 7.374, 13.371], [8.157, 9.908, 6.437], [1.31, 9.338, 13.337], [4.162, 3.597, 8.424], [9.367, 7.444, 13.976], [5.618, 8.19, 12.032], [7.372, 3.883, 5.842], [3.384, 2.216, 8.025], [7.768, 0.681, 8.578], [3.17, 9.232, 7.329], [5.41, 7.195, 6.57], [3.859, 3.967, 9.914], [10.293, 4.693, 14.471], [9.14, 0.471, 11.711], [5.585, 6.609, 8.085], [2.811, 0.039, 6.436], [1.88, 10.058, 10.51], [9.612, 7.793, 6.85], [8.996, 4.578, 7.726], [4.389, 8.449, 6.638], [5.712, 3.369, 7.938], [6.255, 9.451, 12.892], [4.17, 10.496, 23.282], [9.631, 6.294, 16.75], [5.643, 10.497, 21.897], [2.524, 10.437, 19.526], [2.878, 8.753, 23.654], [8.163, 6.995, 21.702], [10.338, 3.89, 17.39], [2.029, 8.149, 15.52], [0.614, 5.681, 17.918], [8.166, 3.496, 21.704], [6.56, 8.926, 16.123], [4.17, 3.496, 23.284], [6.755, 5.249, 22.188], [4.032, 1.291, 19.448], [8.837, 4.328, 15.929], [5.638, 6.997, 21.894], [0.071, 1.746, 23.705], [0.071, 8.747, 23.707], [8.188, 0.032, 19.539], [5.11, 5.57, 16.493], [5.976, 5.133, 18.166], [6.94, 1.863, 20.102], [2.171, 5.182, 19.58], [2.917, 10.497, 21.696], [5.318, 8.745, 23.71], [4.073, 9.022, 19.394], [9.422, 3.496, 23.285], [4.995, 3.395, 18.678], [1.504, 5.25, 22.183], [1.65, 1.749, 20.078], [7.635, 0.663, 14.729], [9.348, 1.533, 12.922], [1.508, 1.748, 22.181], [0.386, 6.999, 21.892], [5.15, 1.536, 14.049], [6.758, 1.746, 22.19], [7.621, 4.0, 17.575], [4.848, 6.629, 19.04], [5.892, 10.158, 14.764], [5.712, 8.576, 18.204], [5.642, 3.497, 21.897], [7.688, 3.3, 14.28], [1.507, 8.749, 22.18], [0.392, 10.498, 21.891], [0.069, 5.248, 23.707], [5.316, 5.248, 23.71], [0.553, 6.78, 12.238], [2.968, 3.138, 19.354], [9.42, 6.997, 23.284], [8.168, 10.49, 21.704], [6.394, 0.144, 18.287], [1.946, 5.087, 16.238], [2.263, 2.749, 17.585], [1.254, 3.219, 15.972], [2.915, 3.499, 21.7], [9.425, 10.494, 23.283], [8.129, 5.249, 23.658], [8.131, 1.749, 23.659], [8.35, 7.101, 19.592], [2.875, 5.252, 23.654], [6.835, 8.634, 20.055], [7.113, 5.281, 20.008], [6.756, 8.747, 22.187], [2.911, 7.006, 21.698], [0.39, 3.499, 21.892], [2.879, 1.749, 23.653], [4.167, 6.998, 23.282], [5.319, 1.746, 23.71], [3.083, 7.188, 19.666], [9.795, 5.631, 19.457], [8.129, 8.746, 23.66], [6.545, 4.98, 13.437], [4.729, 4.239, 14.207], [9.712, 2.346, 15.458], [9.316, 1.506, 19.134], [3.896, 9.695, 14.368], [9.84, 5.837, 13.246], [10.405, 8.4, 12.908], [9.332, 9.443, 12.07], [2.671, 2.623, 14.673], [7.566, 5.732, 15.038], [9.19, 8.843, 19.035], [5.641, 1.668, 18.968], [8.675, 3.509, 19.472], [2.816, 7.628, 10.423], [3.03, 5.139, 12.009], [2.315, 6.708, 11.863], [5.283, 0.826, 11.858], [3.882, 2.641, 12.244], [8.208, 7.534, 15.838], [4.142, 8.268, 16.857], [3.576, 6.033, 15.298]]}, "structure_after_r2SCAN": {"cell_angstrom": [10.5, 10.5, 29.0], "elements": "O Si Si Si O O O Si O O O Si Si O Si O Si Si Si O Si O O Si O O O Si Si O O O O O Si O O Si O O Si O O O O Si O O Si O O O O Si O Si O O O Si Si O O Si O O O O O O O O Hf O O Hf O O O O Hf O O Hf Hf O Hf O O O Hf O Hf O O O O O Hf O Hf O O O Hf O O Hf O O Hf Hf O O Hf O O O O Hf Hf O O O O Hf O Hf O O Hf O O O Hf O O O Hf O Hf O O Hf O O O O Al Al O O O O Al Tm O O Al Tm O Tm O Tm", "tags": "11100011111001000110111001011001110001011000001100101011000001110010000121212211121221122211111221212111221211112122221122111122221211222222112111111111111111111111", "positions_angstrom": [[4.363, 9.301, 11.313], [4.149, 4.124, 11.438], [6.709, 7.005, 9.231], [1.159, 3.825, 6.078], [6.919, 7.622, 6.094], [6.469, 1.469, 6.315], [9.962, 4.426, 10.088], [8.37, 4.558, 10.523], [2.122, 9.966, 17.31], [7.529, 0.725, 11.173], [6.096, 7.667, 10.579], [8.874, 3.632, 6.404], [10.361, 4.846, 8.579], [7.149, 6.917, 17.648], [3.841, 4.795, 5.882], [1.033, 4.197, 7.665], [7.846, 0.888, 6.993], [7.166, 1.618, 9.806], [3.189, 9.138, 10.13], [4.77, 3.497, 5.483], [2.537, 8.839, 13.894], [10.072, 0.804, 10.404], [1.613, 8.639, 19.877], [8.081, 8.376, 6.978], [1.217, 0.791, 8.315], [8.423, 5.055, 12.121], [1.856, 8.238, 7.496], [2.511, 8.529, 16.745], [0.614, 10.428, 9.53], [8.982, 2.022, 6.697], [10.392, 9.069, 8.948], [7.598, 5.737, 9.705], [5.676, 6.858, 13.021], [5.725, 4.407, 11.636], [2.26, 1.358, 7.212], [3.602, 4.779, 7.481], [3.718, 9.927, 8.706], [8.543, 1.839, 14.261], [2.317, 4.683, 5.29], [7.802, 3.086, 10.117], [4.046, 2.705, 13.827], [7.567, 8.204, 8.537], [1.594, 2.268, 6.064], [10.159, 4.002, 5.452], [4.715, 6.122, 5.56], [6.066, 3.047, 6.366], [1.911, 7.291, 17.667], [5.578, 1.595, 9.959], [0.318, 7.854, 7.971], [0.245, 6.421, 8.745], [3.07, 7.473, 13.15], [8.157, 9.908, 6.437], [1.236, 9.374, 13.143], [4.162, 3.597, 8.424], [9.417, 7.399, 13.861], [5.562, 8.137, 12.026], [7.372, 3.883, 5.842], [3.384, 2.216, 8.025], [7.768, 0.681, 8.578], [3.17, 9.232, 7.329], [5.41, 7.195, 6.57], [3.823, 4.01, 9.891], [10.33, 4.603, 14.323], [9.092, 0.409, 11.65], [5.585, 6.609, 8.085], [2.811, 0.039, 6.436], [1.879, 10.03, 10.486], [9.612, 7.793, 6.85], [8.996, 4.578, 7.726], [4.389, 8.449, 6.638], [5.712, 3.369, 7.938], [6.202, 9.408, 12.865], [4.122, 10.424, 23.008], [9.639, 6.22, 16.588], [5.594, 10.425, 21.623], [2.476, 10.383, 19.265], [2.829, 8.682, 23.38], [8.114, 6.924, 21.429], [10.325, 3.831, 17.234], [1.931, 8.15, 15.275], [0.636, 5.602, 17.729], [8.117, 3.424, 21.43], [6.524, 8.822, 15.976], [4.122, 3.425, 23.011], [6.706, 5.178, 21.915], [3.989, 1.231, 19.217], [8.831, 4.305, 15.791], [5.589, 6.926, 21.621], [0.023, 1.674, 23.431], [0.022, 8.676, 23.434], [8.113, -0.039, 19.233], [5.145, 5.544, 16.224], [5.945, 5.057, 17.921], [6.898, 1.781, 19.82], [2.125, 5.135, 19.345], [2.868, 10.426, 21.423], [5.27, 8.674, 23.436], [4.012, 8.952, 19.086], [9.374, 3.424, 23.012], [4.95, 3.323, 18.417], [1.455, 5.179, 21.909], [1.6, 1.687, 19.808], [7.585, 0.607, 14.687], [9.31, 1.443, 12.876], [1.459, 1.677, 21.908], [0.338, 6.928, 21.618], [5.141, 1.516, 13.99], [6.709, 1.675, 21.916], [7.593, 3.914, 17.362], [4.801, 6.56, 18.766], [5.824, 10.131, 14.718], [5.668, 8.458, 17.953], [5.594, 3.426, 21.624], [7.648, 3.246, 14.179], [1.458, 8.677, 21.907], [0.343, 10.426, 21.618], [0.02, 5.176, 23.434], [5.267, 5.176, 23.437], [0.554, 6.736, 12.106], [2.94, 3.07, 19.122], [9.372, 6.926, 23.011], [8.12, 10.419, 21.431], [6.296, 0.092, 17.983], [1.943, 5.053, 16.032], [2.236, 2.725, 17.356], [1.211, 3.192, 15.745], [2.866, 3.427, 21.427], [9.376, 10.423, 23.01], [8.08, 5.178, 23.385], [8.083, 1.677, 23.386], [8.312, 7.007, 19.331], [2.826, 5.181, 23.38], [6.789, 8.566, 19.782], [7.075, 5.212, 19.747], [6.707, 8.675, 21.914], [2.862, 6.935, 21.425], [0.341, 3.428, 21.619], [2.83, 1.678, 23.38], [4.119, 6.927, 23.009], [5.27, 1.675, 23.437], [3.045, 7.136, 19.414], [9.772, 5.575, 19.249], [8.08, 8.675, 23.387], [6.527, 4.942, 13.412], [4.701, 4.178, 14.096], [9.673, 2.289, 15.351], [9.279, 1.401, 18.863], [3.81, 9.772, 14.204], [9.855, 5.791, 13.146], [10.381, 8.355, 12.746], [9.247, 9.363, 11.946], [2.623, 2.534, 14.496], [7.644, 5.748, 14.879], [9.048, 8.758, 18.6], [5.585, 1.606, 18.701], [8.686, 3.426, 19.229], [2.8, 7.585, 10.286], [3.051, 5.14, 12.013], [2.307, 6.68, 11.731], [5.238, 0.776, 11.803], [3.895, 2.62, 12.148], [8.29, 7.565, 15.738], [4.084, 8.172, 16.545], [3.577, 6.062, 15.087]]}, "notes_on_the_results": {"known_limit": "Where our DFT code holds a lanthanide's 4f shell in the core, it uses pslibrary's PAW files with an added f projector. That projector was set by agreement with VASP, so a repeat in VASP isn't wholly independent. "}, "run_times": ["melt and quench of 2 cells with the learned potential PET-MAD, 64 runs (164 atoms): 3,037 to 5,929 s each on 4 vCPUs (AMD EPYC, Intel Xeon).", "r²SCAN relaxation in our DFT code, 127 runs (164 atoms): 94 to 840 s each on 16 vCPUs (AMD EPYC, Intel Xeon).", "HSE06 single point in our DFT code, 4 runs (164 atoms): 530 to 1,198 s each on 16 vCPUs (AMD EPYC, Intel Xeon)."]}